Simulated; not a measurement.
{"formula": "La2AgSi", "space_group": "P2_1/m", "property": "orbital make-up of the electronic states", "method": {"name": "r²SCAN, with Löwdin's projections of the states", "program": "our DFT code", "known_error": "In our tests on 61 crystals, our DFT code and VASP agreed within 0.05 eV on a centre and 1 point on a share nine times in ten, but another choice of orbitals often changes a share by 10 to 60% of itself, and typically moves a centre by 0.1 eV, or by 0.3 for an early metal's d and 0.7 for a metal's p."}, "notes": ["Our DFT code projects the states on free atoms' orbitals, made orthogonal by Löwdin's method, and our own script averages over energy, so counts and shares are approximate.", "A shell's centre is the mean energy of the middle 80% of its filled states, over all its element's atoms, and its marks are the means around their 10% and 90% points. Its count includes its share of the bonds, so a formally empty shell has one too.", "Energies are from the Fermi level, and states are counted down to −12 eV, or −17 for La 5d and Si 3p. A shell may have gaps between its marks, so its centre is a mean and needn't be a level. Weight in a distant band can pull a mark far out, and the centre too.", "Densities of states are of both spins, and are converged to about 5%, except beside narrow peaks and in dips. Those at the Fermi level are averaged over about 0.1 eV, so beside a steep edge they take in its tail.", "The rest of the states lies in shells that aren't named, such as most elements' outer s, or in no orbital, as between the atoms. Most metals' empty p shells aren't projected on, so their neighbours' counts and shares take in part of that weight.", "The d shell of La is wide enough to take in part of the neighbours' states, so its weight in the filled states and at the Fermi level can be too high.", "The f shell of La is empty in the free atom, so its count is mixed in from other states, and its weight in the filled states and at the Fermi level depends much on the projection.", "The remaining notes are on the crystal's structure and ground state.", "r²SCAN can give a metal moments that are too large, or that the real one lacks, and can choose the wrong order."], "caution": "The crystal's structure or ground state is in some doubt; see the notes after the results.", "values": {"filled_shells": {"La 5d": {"electrons_per_atom": 2.1, "centre_eV": -1.73, "lower_mark_eV": -5.5, "upper_mark_eV": -0.3}, "La 4f": {"electrons_per_atom": 0.1, "centre_eV": -1.42, "lower_mark_eV": -5.0, "upper_mark_eV": -0.2}, "Ag 4d": {"electrons_per_atom": 9.7, "centre_eV": -5.3, "lower_mark_eV": -5.5, "upper_mark_eV": -4.9}, "Si 3p": {"electrons_per_atom": 3.1, "centre_eV": -1.78, "lower_mark_eV": -4.0, "upper_mark_eV": -0.7}}, "states_at_the_fermi_level_per_eV_per_atom": 0.6, "mean_states_per_eV_per_atom_in_ranges_from_the_fermi_level": {"−1.5 to 0 eV": 0.75, "−0.3 to 0 eV": 0.54, "0 to 0.3 eV": 0.83, "0 to 1.5 eV": 0.89}, "shares_at_the_fermi_level_percent": {"La 5d": 68, "Si 3p": 11, "La 4f": 6, "Ag 4d": 2, "the rest": 13}, "states_at_the_fermi_level_per_eV_per_atom_of_its_element": {"La 5d": 0.83, "La 4f": 0.074, "Ag 4d": 0.038, "Si 3p": 0.25}}, "structure": {"cell": {"a": 6.343, "b": 4.465, "c": 8.543, "beta": 113.06}, "sites": [["La", "2e", 0.2136, 0.25, 0.4357], ["La", "2e", 0.7194, 0.25, 0.9192], ["Ag", "2e", 0.6535, 0.25, 0.2748], ["Si", "2e", 0.1314, 0.25, 0.7916]], "relaxed_in": "r²SCAN", "starting_structure": "a calculated one from the Alexandria database"}, "ground_state": {"method": "r²SCAN", "program": "our DFT code", "energy_above_hull_meV_per_atom": 53, "magnetic_order": "ferromagnetic", "kind_of_order_is_decided_in_this_method": false}, "notes_on_the_results": {"notes": ["Within 1.5 eV of the Fermi level the density of states, per eV and atom and averaged over about 0.1 eV, is highest (1.19) at +0.45 eV. Within 1.5 eV of the Fermi level it is lowest (0.51) at −0.15 eV.", "The remaining notes are on the crystal's structure and ground state.", "The magnetic order is undecided, since the lowest states are too close to rank with confidence."]}, "run_times": {"this_property": ["Our DFT code, r²SCAN single point with density of states (8 atoms, 240 k-points, 1,485-point k-mesh for the density of states, spin-polarised): 2.6 min on 16 vCPUs (Intel Xeon)."]}}